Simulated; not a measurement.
{"formula": "HfO2", "space_group": "Pca2_1", "property": "point defect", "of": {"defect": "interstitial Au"}, "method": {"name": "HSE06 supercell at one k-point, with the atoms relaxed from where r²SCAN left them after a search in PBEsol, and corrected for its size, with r²SCAN's changes of energy in a larger supercell of 192 atoms", "program": "VASP 6.6.1, with our DFT code for the band gap and the permittivities, and pydefect 0.10.1 for the correction", "known_error": "Twelve levels of V to Ni in five semiconductors, none an oxide or halide, lay 0.2 eV too near the valence band on average and up to 0.75; those tests had no larger supercell, no relaxation in the hybrid and no 4d or 5d guest. This method failed a later check on impurities of many sorts, though it would have passed without the cases in Ge. It missed 11 of 52 measured levels, and we allowed at most a fifth. With each missed one put at a band edge, it was off by 17% of the gap on average, and a guess of mid-gap by 24%. That leaves out 54 more, which it hadn't settled or hadn't been run for. Of the 33 in hosts other than Ge it missed 2, and was off by 9%, against that guess's 24%."}, "notes": ["Charges from +4 to −3 were calculated, in a supercell of 96 atoms whose images lie 10.5 Å apart. There, at one mean-value k-point, away from Γ, VASP relaxed 35 defect structures with PBEsol, and then, with r²SCAN, the best at each charge that the defect held. A relaxation stops, often at its first step in the second functional, once it is predicted to gain under 4 meV more in the first or 8 meV in the second, and that gain is counted. One that runs out of steps may have up to 50 meV left. The size correction (after Kumagai and Oba) uses a static permittivity of 19 to 24 by axis.", "The study in r²SCAN has these doubts. A charge more negative than −1 would be unusual for this defect, and isn't counted. Its last electrons may be trapped on the host's atoms beside it. Whether a charge more negative than −1 is stable isn't known, since that turns on an energy that this method can't give. The hybrid started only from its structures, so a level beside a charge of −2 isn't settled here either.", "Each charge's spin was chosen at a k-point that splits degenerate levels, and in PBEsol unless another came close there, so a higher one may be the true one. Only its likeliest places were calculated, so a lower one may have been missed. Only the nearest neighbours are listed, so longer bonds may be left out.", "Spin–orbit coupling is left out, though it is strong in the 5d shell of Au, so any level or spin that involves that shell is less sure.", "The remaining notes are on the crystal's structure and ground state.", "The gap in r²SCAN is typically 20 to 30% too narrow, by our tests."], "caution": "Some of these results are doubtful; see the notes after them.", "structure": {"cell": {"a": 5.247, "b": 5.031, "c": 5.06}, "sites": [["Hf", "4a", 0.0325, 0.233, 0], ["O", "4a", 0.133, 0.43, 0.3602], ["O", "4a", 0.2321, 0.9611, 0.7499]], "relaxed_in": "r²SCAN", "starting_structure": "a calculated one from the Materials Project"}, "values": {"host_band_gap_eV": 6.08, "stable_charges": [4, 3, 2, 1, -1], "further_charges_may_be_stable": true, "transition_levels": [{"charges": "+4/+3", "above_valence_band_eV": 0.23, "below_conduction_band_eV": 5.85}, {"charges": "+3/+2", "above_valence_band_eV": 1.65, "below_conduction_band_eV": 4.43}, {"charges": "+2/+1", "above_valence_band_eV": 1.67, "below_conduction_band_eV": 4.42}, {"charges": "+1/-1", "above_valence_band_eV": 3.46, "below_conduction_band_eV": 2.63}]}, "ground_state": {"method": "r²SCAN", "program": "our DFT code", "energy_above_hull_meV_per_atom": 20, "magnetic_order": "none"}, "notes_on_the_results": {"notes": ["VASP then relaxed the perfect cell and eight of the defect's structures in HSE06, on the same lattice. The perfect cell's atoms moved by up to 0.01 Å, which gained 0.02 eV, and the defect's structures were given the same moves beforehand. The valence-band top is the perfect cell's highest level, moved by r²SCAN's step from its k-point to the true top, and the gap of 6.1 eV is HSE06's by our DFT code. These values leave out spin–orbit coupling, which narrows the ground state's gap by 0.05 eV.", "With r²SCAN, VASP also relaxed the states that are stable or nearly so in a larger supercell, of 192 atoms whose images lie 14.3 Å apart, and corrected them likewise. That changed their energies by +0.32 eV at +4, +0.08 eV at +3, −0.03 eV at +2, −0.02 eV at +1, −0.10 eV at 0, −0.21 eV at −1, −0.22 eV at −2 and −0.32 eV at −3. HSE06 wasn't run in that cell, and its energies at those charges are given the same changes. A still larger cell might move a level by up to as much again, either way.", "As the Fermi level rises through the gap, the defect's charge seems to go from +4 to +3, then +2, then +1, then −1, then −2, then −3. (+4/+3) lies 0.23 eV above the valence-band top and 5.85 eV below the conduction-band bottom. (+3/+2) lies 1.65 eV above the valence-band top and 4.43 eV below the conduction-band bottom. (+2/+1) lies 1.67 eV above the valence-band top and 4.42 eV below the conduction-band bottom. (+1/−1) lies 3.46 eV above the valence-band top and 2.63 eV below the conduction-band bottom. It takes more than one electron at once (negative U), and there the charge 0 lies 0.31 eV higher. (−1/−2) isn't settled, and came out 5.24 eV above the valence-band top and 0.85 eV below the conduction-band bottom. (−2/−3) isn't settled, and came out 5.25 eV above the valence-band top and 0.83 eV below the conduction-band bottom.", "Counting from the valence-band top, the study from r²SCAN's energies, in the same gap, has (+4/+3) at 0.39 eV; (+3/+1) at 1.62 eV; (+1/−1) at 3.28 eV; (−1/−2) at 5.16 eV; (−2/−3) at 5.21 eV. Not all of that study's levels are settled.", "At a charge of +3, it has 4 O at 1.94 to 2.00 Å. At a charge of +2, with one unpaired electron and 41% of the atoms' spin on one Au, it has 5 O at 2.02 to 2.38 Å. At a charge of +4, with one unpaired electron and 81% of the atoms' spin on two O and one Au, it has 6 O at 1.96 to 2.28 Å. At a charge of +1, it has 4 O at 2.09 to 2.30 Å and 2 Hf at 2.53 Å, and one O atom has moved 0.8 Å away from it. At a charge of −1, it has 7 O at 2.40 to 2.84 Å and 3 Hf at 2.48 to 2.63 Å, and one O atom has moved 1.3 Å away from it.", "The defect's own relaxation in HSE06 gained 0.05 eV at +4, 0.04 eV at +3, 0.02 eV at +2, 0.02 eV at +1, 0.02 eV at 0, 0.02 eV at −1, 0.03 eV at −2 and 0.04 eV at −3.", "The following capture's numbers are only for information, and aren't settled, since one of its two states isn't counted as stable. At a charge of −1 the defect can capture a hole from the valence-band top, which frees 3.15 eV. The atoms then move, by 5.1 amu^½ Å in mass-weighted distance, and give 1.17 eV to phonons, so the emission peaks at 1.98 eV. Of that relaxation, 0.31 eV is the correction for the cell's size, mostly for the ions' polarisation beyond it. The motion and its forces are only those within the cell. By the forces that set off that motion, the phonons' mean energy is 52 meV, and so the Huang–Rhys factor is 22. That makes the band 0.58 eV wide at half its height in the cold, and 0.67 eV at 300 K. The two states' parabolas cross 0.83 eV up, which is the classical barrier to capture without light. Any error in HSE06's gap passes into these energies. This capture is at the level (0/−1), 3.15 eV above the valence-band top and 2.93 eV below the conduction-band bottom. That isn't among the levels above, since the state at a charge of 0 misses being stable by 0.31 eV where it comes nearest. In that state, with one unpaired electron and 32% of the atoms' spin on one Au, it has 5 O at 2.26 to 2.69 Å and 3 Hf at 2.49 to 2.59 Å, and one O atom has moved 1.2 Å away from it.", "At a charge of +3 at least one starting structure didn't settle, or rearranged the whole cell, and is left out. Where Au has a partly filled d or f shell, its levels are less sure, since its starting structures and spins come from semilocal functionals, and a hybrid too can misplace such a shell. That near the valence-band top, and at so high a charge, (+4/+3) may not lie in the gap at all, given the error of the correction for the cell's size.", "In r²SCAN another spin lay about as low at a charge of −3. The hybrid may not have been run with that spin, so such a charge may be more stable than it seems here.", "The charge +2 is stable by only 0.01 eV, which is within this method's error, so it may not be stable at all. In the study in r²SCAN, the last hole at a charge of +4 is bound hardly more deeply, if at all, than one that traps itself in the perfect crystal, which gains 0.57 eV with its self-interaction avoided. So it may belong or pass to the host, and that charge may not be stable. HSE06 often makes so wide a gap too narrow, by a few tenths of an eV or, in the widest, by over 2 eV, so levels may lie further from one edge or both than is given, and one just inside the true gap may be missed.", "The functionals r²SCAN, HSE06 and DD-RSH-CAM agree that this defect can turn positive (a donor level) or negative (an acceptor level), but not on its charges: in r²SCAN it is stable at a charge of +4, +3, +1 and −1; in HSE06 and DD-RSH-CAM at +4, +3, +2, +1 and −1. A level counts here however deep it is, and needn't dope the crystal. Further charges may be stable in each. Of the levels that can be compared, (+4/+3) differs most: r²SCAN, HSE06 and DD-RSH-CAM put it 6%, 4% and 14% of the way up their gaps, and differ by 10% of the gap. These results aren't independent: each hybrid starts from r²SCAN's structures and spins and tries no other charge, and r²SCAN takes HSE06's band edges.", "Across a series of dopants between the atoms in this crystal, r²SCAN and HSE06 mostly agree on the trend of the levels that both give as values. Among 16 dopants, 75 pairs of those levels have the same charges and lie at least 5% of the gap apart in some functional, and both put 74 of these pairs in the same order. That leaves out any level that one of them doesn't settle, on which they may agree less. On whether a dopant can turn positive, negative, both or neither anywhere in the gap, they agree for 17 of the 17 whose stable charges both give. DD-RSH-CAM has too few of those levels to be compared.", "The remaining notes are on the crystal's structure and ground state.", "The crystal lies 20 meV per atom above another structure of this formula, a measured one (COD 1528988) in space group P2_1/c."]}, "run_times": {"this_property": ["Our DFT code, r²SCAN single point (12 atoms, 96 k-points): 13 s on 4 vCPUs (AMD EPYC).", "Our DFT code, HSE06 single point with band energies (12 atoms, 36 k-points, bands at 10 k-points): 60 s on 16 vCPUs (AMD EPYC).", "Our DFT code, r²SCAN single point with band energies (12 atoms, 128 k-points, bands at 4 k-points): 17 s on 4 vCPUs (AMD EPYC).", "Our DFT code, r²SCAN DFPT Γ-point phonons, permittivity and Born charges with their ground state (12 atoms, 96 k-points, further k-points of its own for the field's response): 32 s on 16 vCPUs (AMD EPYC).", "pydefect, finite-size charge corrections, 55 runs: 2 to 4 s each on 4 vCPUs (AMD EPYC), summing to 2.2 min.", "Its runs, timed or not, include those on the perfect crystal, and the semilocal search for the defect's structures."]}}